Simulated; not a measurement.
{"formula": "AgAsS", "space_group": "Pnma", "property": "electronic permittivity and Born charges", "method": {"name": "HSE06 perturbation theory, with the ions held, on the structure from r²SCAN", "program": "dft", "known_error": "In our tests of HSE06 on 19 crystals without moments, the electronic permittivity was typically 2% from the measured one, and at worst 35% too low."}, "notes": ["The structure's stability wasn't tested in HSE06.", "The remaining notes are on the crystal's structure and ground state.", "r²SCAN puts Cu's and Ag's filled d levels too high, so such a compound's gap is typically 0.6 to 1.1 eV too narrow, and can close."], "caution": "Some of these results are doubtful; see the notes after them.", "structure": {"cell": {"a": 12.029, "b": 3.863, "c": 6.048}, "sites": [["Ag", "4c", 0.1651, 0.25, 0.066], ["As", "4c", 0.0105, 0.25, 0.3648], ["S", "4c", 0.3431, 0.25, 0.2902]], "relaxed_in": "r²SCAN", "starting_structure": "a calculated one from the Materials Project"}, "values": {"electronic_permittivity": null, "refractive_index": null, "principal_refractive_indices": null, "birefringence": null, "reflectance_below_the_gap": null, "electronic_polarisability_Å3_per_formula_unit": null, "electronic_permittivity_tensor": null, "born_charges_e": null}, "ground_state": {"method": "r²SCAN", "program": "dft", "energy_above_hull_meV_per_atom": 17, "magnetic_order": "none"}, "notes_on_the_results": {"notes": ["The numbers that follow are only as calculated, and are too unsure to count as results. The response to a field didn't converge with the k-points of our usual mesh, and no finer one was run.", "Electronic permittivity ε∞, with the ions held: 7.59 along a, 8.70 along b and 8.44 along c, with a mean of 8.24. Well below the gap and above the vibrations, the mean gives a refractive index of 2.871, and the birefringence is 0.193.", "Born charges in e, as means over directions: Ag +1.13 (principal values +1.00, +1.09 and +1.31), As +0.56 (principal values +0.02, +0.14 and +1.52), S −1.69 (principal values −2.48, −1.36 and −1.24).", "Where the gap without exact exchange is narrow or closed, as it is here, HSE06's electronic permittivity can be far off."]}, "run_times": {"this_property": ["HSE06 single point (12 atoms, 30 k-points): 23 s on 16 vCPUs (AMD EPYC).", "HSE06 DFPT permittivity and Born charges with their ground state (12 atoms, 30 k-points): 18 min on 32 vCPUs (AMD EPYC).", "Together these used 9.7 vCPU-hours."]}}